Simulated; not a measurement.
{"formula": "Y2Sc2CBi2", "space_group": "I4/mmm", "property": "relaxed structure and formation energy", "method": {"name": "r²SCAN", "program": "dft", "known_error": "On compounds other than oxides and halides in our tests, it missed measured formation enthalpies by 0.06 eV per atom and volumes by 1.6% on average. Its competing phases and elements may have used one too. Put on one zero, their energies agreed within 0.13 meV per atom in nine of ten, but about one magnetic run in fifty ended in another state."}, "notes": ["A learned potential took the relaxation's first steps, and DFT finished it. No distortion of lower symmetry was looked for, except any that an order of spins or orbitals brings, so the crystal may be unstable against one.", "The values with spin–orbit coupling rest on a further run, with no atom moved and the spins started along c. All the others leave it out. In our tests on four compounds of Pb, formation energies lay 0.12 eV per atom below measured enthalpies on average without the coupling, and 0.03 below with it.", "The hull is built from a list of measured and predicted phases of these elements, in the same method. Most of those were relaxed by a learned potential and then loosely by DFT, which in a few left the potential's cell as it was.", "In our tests the cohesive energies of 22 transition metals missed by 0.4 eV per atom on average, and a compound carries its elements' errors in proportion.", "Without spin–orbit coupling, which lowers free atoms of Tl, Pb, Bi and Po, the cohesive energy is too high.", "The states at the Fermi level are averaged over about 0.1 eV.", "Our list of phases has no other structure of this formula, so none was compared."], "caution": "Some of these results are doubtful; see the notes after them.", "structure": {"cell": {"a": 4.549, "c": 15.95}, "sites": [["Y", "4e", 0, 0, 0.1574], ["Sc", "4c", 0, 0.5, 0], ["C", "2a", 0, 0, 0], ["Bi", "4e", 0, 0, 0.3602]], "relaxed_in": "r²SCAN", "before_relaxation": {"source": "a calculated one from the Alexandria database", "space_group": "I4/mmm", "cell": {"a": 4.57, "c": 15.992}, "sites": [["Y", "4e", 0, 0, 0.1568], ["Sc", "4c", 0, 0.5, 0], ["C", "2a", 0, 0, 0], ["Bi", "4e", 0, 0, 0.3599]]}}, "values": {"formation_energy_eV_per_atom": -0.923, "energy_above_hull_meV_per_atom": 0, "cohesive_energy_eV_per_atom": 4.99, "band_gap_eV": 0.0, "states_at_fermi_level_per_eV_per_atom": 0.52, "unenhanced_sommerfeld_coefficient_mJ_per_K2_per_mol_of_atoms": 1.22, "density_g_per_cm3": 7.02, "volume_Å3_per_atom": 23.57, "magnetic_order": "ferromagnetic", "kind_of_order_is_decided_in_this_method": true, "net_moment_μB_per_formula_unit": 1.49, "formation_energy_with_spin_orbit_eV_per_atom": -0.899, "band_gap_with_spin_orbit_eV": 0.0, "states_at_fermi_level_with_spin_orbit_per_eV_per_atom": 0.5, "dimensions_of_bonding": 3, "is_polar": false, "nearest_neighbours_Å": {"Sc–C": 2.27, "Y–C": 2.51, "Sc–Bi": 3.19}, "neighbours": {"Y": "1 C at 2.51 Å, 5 Bi at 3.23 Å and 4 Sc at 3.39 Å", "Sc": "2 C at 2.27 Å (180° apart), 4 Bi at 3.19 Å, 4 Sc at 3.22 Å and 4 Y at 3.39 Å", "C": "4 Sc at 2.27 Å and 2 Y at 2.51 Å [CSc₄Y₂ octahedron]", "Bi": "4 Sc at 3.19 Å and 5 Y at 3.23 Å"}, "lowest_mixture_of_other_formulas": [{"formula": "YBi", "space_group": "Fm-3m", "share_of_atoms": 0.571, "formation_energy_eV_per_atom": -1.128, "structure_is_from": "the Materials Project"}, {"formula": "Sc2C", "space_group": "R-3m", "share_of_atoms": 0.429, "formation_energy_eV_per_atom": -0.579, "structure_is_by_analogy": true}], "energy_above_that_mixture_meV_per_atom": -31}, "notes_on_the_results": {"notes": ["The formation energy is relative to hcp Y (ferromagnetic in r²SCAN, unlike the real metal; the moments lower that metal by about 40 meV per Y atom), hcp Sc (ferromagnetic in r²SCAN, unlike the real metal; the moments lower that metal by about 40 meV per Sc atom), graphite and rhombohedral Bi.", "The relaxed crystal is itself among the listed phases, one from Alexandria.", "DFT often gives a metal weak moments that the real one lacks, so this one's may not be real."]}, "run_times": {"relaxation_and_ground_state": ["The learned potential PET-MAD, first guess at the structure, which DFT may not use (7 atoms): 15 s on 4 vCPUs (AMD EPYC).", "r²SCAN single point, 7 runs: from 9 s (7 atoms, 75 k-points, spin-polarised) to 29 s (7 atoms, 288 k-points, spin-polarised, light settings) on 4 vCPUs (AMD EPYC), summing to 2.1 min.", "r²SCAN single point, 4 runs (spin-polarised, light settings): from 18 s (14 atoms, 144 k-points) to 47 s (28 atoms, 72 k-points) on 16 vCPUs (AMD EPYC), summing to 1.8 min.", "r²SCAN relaxation (7 atoms, 243 k-points, spin-polarised, 5 steps): 11 s on 16 vCPUs (AMD EPYC).", "r²SCAN relaxation (7 atoms, 243 k-points, 5 steps): 17 s on 4 vCPUs (AMD EPYC).", "r²SCAN single point (14 atoms, 144 k-points, spin-polarised, light settings): 34 s on 4 vCPUs (AMD EPYC).", "r²SCAN single point with band energies (7 atoms, 512 k-points, bands at 128 k-points, spin-polarised): 19 s on 16 vCPUs (AMD EPYC).", "r²SCAN single point with density of states (7 atoms, 147 k-points, 1,176-point k-mesh for the density of states, spin-polarised): 13 s on 16 vCPUs (AMD EPYC).", "r²SCAN+SOC single point with density of states (7 atoms, 147 k-points, 1,176-point k-mesh for the density of states): 50 s on 16 vCPUs (AMD EPYC).", "Together these used 67 vCPU-minutes."]}}